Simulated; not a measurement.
{"formula": "CuFeS2", "space_group": "I-42d", "property": "relaxed structure and formation energy", "method": {"name": "r²SCAN", "program": "dft", "known_error": "On compounds other than oxides and halides in our tests, it missed measured formation enthalpies by 0.06 eV per atom and volumes by 1.6% on average. Its competing phases and elements may have used any of our builds. Put on one zero, their energies agreed within 0.13 meV per atom in nine of ten, but about one magnetic run in fifty ended in another state."}, "notes": ["A learned potential took the relaxation's first steps, and DFT finished it. No distortion of lower symmetry was looked for, except any that an order of spins or orbitals brings, so the crystal may be unstable against one.", "The hull is built from a list of measured and predicted phases of these elements, in the same method. Most of those were relaxed by a learned potential and then loosely by DFT, which in a few left the potential's cell as it was.", "In our tests the cohesive energies of 22 transition metals missed by 0.4 eV per atom on average, and a compound carries its elements' errors in proportion.", "r²SCAN's large moments can open a gap in a chalcogenide or pnictide of Fe, Co or Ni that is really a metal, as FeSe is, though a real gap may also be over twice as wide.", "r²SCAN can choose the wrong magnetic order, or give one to a crystal that really has none."], "caution": "Some of these results are doubtful; see the notes after them.", "structure": {"cell": {"a": 5.262, "c": 10.398}, "sites": [["Cu", "4a", 0, 0, 0], ["Fe", "4b", 0, 0, 0.5], ["S", "8d", 0.2548, 0.25, 0.125]], "relaxed_in": "r²SCAN", "before_relaxation": {"source": "a measured one from the Crystallography Open Database", "space_group": "I-42d", "cell": {"a": 5.289, "c": 10.422}, "sites": [["Cu", "4a", 0, 0, 0], ["Fe", "4b", 0, 0, 0.5], ["S", "8d", 0.2574, 0.25, 0.125]]}}, "values": {"formation_energy_eV_per_atom": -0.539, "energy_above_hull_meV_per_atom": 0, "cohesive_energy_eV_per_atom": 4.16, "band_gap_eV": 0.48, "gap_is_direct": false, "least_direct_gap_eV": 0.71, "density_g_per_cm3": 4.23, "volume_Å3_per_atom": 18.0, "magnetic_order": "antiferromagnetic", "kind_of_order_is_decided_in_this_method": true, "net_moment_μB_per_formula_unit": 0.0, "dimensions_of_bonding": 3, "is_polar": false, "nearest_neighbours_Å": {"Fe–S": 2.26, "Cu–S": 2.28}, "neighbours": {"Cu": "4 S at 2.28 Å [CuS₄ tetrahedron]", "Fe": "4 S at 2.26 Å [FeS₄ tetrahedron]", "S": "2 Fe at 2.26 Å and 2 Cu at 2.28 Å"}, "shortest_distances_of_other_pairs_Å": {"Cu–Cu": 3.7, "Cu–Fe": 3.7, "Fe–Fe": 3.7}, "lowest_mixture_of_other_formulas": [{"formula": "CuFe2S3", "space_group": "Pnma", "share_of_atoms": 0.6, "formation_energy_eV_per_atom": -0.56, "structure_is_from": "the Materials Project"}, {"formula": "Cu3FeS4", "space_group": "I-42m", "share_of_atoms": 0.4, "formation_energy_eV_per_atom": -0.411, "structure_is_from": "the Materials Project"}], "energy_above_that_mixture_meV_per_atom": -39}, "measured": ["Measured at an unlisted temperature: a = 5.289 Å and c = 10.422 Å (Elliot, Acta Crystallographica B, 2010; COD 2104742). The relaxed volume is 1.2% smaller. In the measured cell, the relaxed fractional coordinates put every atom within 0.02 Å of its measured place.", "The measured enthalpy of formation is −0.502 eV per atom, at 298.15 K, from equilibrium measurements, taken here to be of the form with space group I-42d (assessed by Robie et al., The Journal of Chemical Thermodynamics, 1985).", "The measured band gap is 0.53 eV, at an unstated temperature, by optical absorption, taken here to be of the form with space group I-42d (quoted by Li et al., Journal of Applied Physics, 2014).", "The measured magnetic order of its Fe atoms is antiferromagnetic, collinear (quoted by Brekke et al., arXiv:2208.08242, 2022).", "The measured ordered moment of its Fe atoms is 3.57 μB, at 4.2 K, by neutron diffraction, on a powdered natural specimen (Knight et al., The Canadian Mineralogist, 2011).", "The measured Néel temperature of its Fe atoms is 823 K (quoted by Brekke et al., arXiv:2208.08242, 2022).", "The measured direction of the moments of its Fe atoms is along c, at room temperature, by neutron diffraction, on a powder (Engin et al., Journal of Solid State Chemistry, 2011).", "The measured bulk modulus is 77 GPa, with a fitted pressure derivative of 2.0, at room temperature, by neutron diffraction under pressure, on a powdered natural specimen (Knight et al., The Canadian Mineralogist, 2011).", "The measured hardness is 1.84 GPa, a mean Vickers hardness, under 0.98 N, by microindentation, on a polished section of the mineral (Young, thesis, 1961).", "The measured longitudinal speed of sound is 4.72 km/s, at room temperature, by ultrasonic measurement, on a hot-pressed polycrystal (Tippireddy et al., Chemistry of Materials, 2022).", "The measured Debye temperature is 319 K, from the speeds of sound, on a hot-pressed polycrystal (Tippireddy et al., Chemistry of Materials, 2022).", "The measured heat capacity is 23.95 J/(K·mol of atoms), at 298 K (assessed by Robie and Hemingway, U.S. Geological Survey Bulletin 2131, 1995).", "The measured standard entropy is 31.23 J/(K·mol of atoms), at 298 K (assessed by Robie and Hemingway, U.S. Geological Survey Bulletin 2131, 1995).", "The measured Grüneisen parameter is about 0.7, the high-temperature limit, in data up to 330 K, from expansion, compression and heat capacity, on a powdered natural specimen (Knight et al., The Canadian Mineralogist, 2011).", "The measured thermal conductivity of the lattice is 10.5 W/(m K), at 300 K, by steady-state longitudinal heat flow, on a piece of natural mineral (Popov et al., Condensed Matter and Interphases, 2020).", "The measured isomer shift of its Fe atoms is 0.25 mm/s, against α-iron, at room temperature, by Mössbauer spectroscopy, on synthetic samples (Frenzel et al., RSC Advances, 2021).", "A measured enthalpy of formation is usually for about 298 K, and from the elements in their standard states. It includes zero-point motion and the heat that the compound and its elements take up from 0 K, which a calculated formation energy leaves out.", "A measured gap includes the effects of vibrations and of spin–orbit coupling, which usually narrow it, and an optical one is lower again by the exciton's binding. Where the gap is indirect, a value that isn't said to be direct or indirect may be the lowest direct gap.", "A real order can be non-collinear, or repeat over a longer distance than any of the few arrangements that are calculated.", "An ordered moment that is measured by neutrons includes the orbital part, and in an antiferromagnet is lowered by zero-point fluctuations of the spins, while a calculated one is the spin within a sphere.", "Measured: band gap 0.53 eV (chalcopyrite, 298 K).", "Measured: band gap 0.53 eV (chalcopyrite).", "Measured: density 4.2 g/cm³.", "Measured: density 4.19 g/cm³ (chalcopyrite, typical value for natural mineral).", "Measured: formation enthalpy -194 kJ/mol (at 298.15 K, from equilibrium measurements).", "Measured: formation enthalpy -194.9 kJ/mol, or -0.505 eV/atom (chalcopyrite, 298.15 K).", "Measured: formation enthalpy -190.4 kJ/mol (tetragonal, 298 K).", "Measured on FeCuS2 (I-42d): smallest direct gap 0.76 eV (film, spectroscopic ellipsometry).", "Measured: volume 18.22 Å³/atom (diffraction)."], "notes_on_the_results": {"notes": ["Through its 4 S, Cu shares corners with 4 Cu (Cu–S–Cu 108°) and 8 Fe. Through its 4 S, Fe shares corners with 8 Cu and 4 Fe (Fe–S–Fe 110°).", "The formation energy is relative to fcc Cu, ferromagnetic bcc Fe and orthorhombic S₈.", "Another structure of this formula, one from the Materials Project in space group P-4m2, lies 2 meV per atom above the crystal, which counts as a tie, and has nearly the same volume.", "The relaxed crystal is itself among the listed phases, one from the Materials Project, and the Materials Project or the COD lists a sample in its space group.", "The band gap is indirect, from the zone-boundary point k = (0.5, 0.5, 0) to the zone-boundary point k = (0, 0, 1). The least direct gap lies at the zone-boundary point k = (0.5, 0.5, 0). Here k is in the reciprocal axes of the conventional cell."]}, "run_times": {"relaxation_and_ground_state": ["r²SCAN single point (8 atoms, 75 k-points, spin-polarised): 18 s on 4 vCPUs (AMD EPYC).", "r²SCAN relaxation, 4 runs (spin-polarised, 5 steps): from 8 s (8 atoms, 147 k-points) to 13 s (16 atoms, 60 k-points) on 16 vCPUs (AMD EPYC), summing to 43 s.", "r²SCAN single point, 11 runs (8 atoms): from 8 s (288 k-points, light settings) to 33 s (600 k-points, spin-polarised) on 4 vCPUs (AMD EPYC), summing to 3.5 min.", "r²SCAN single point, 4 runs (16 atoms, 144 k-points, spin-polarised, light settings): 14 to 22 s each on 16 vCPUs (AMD EPYC), summing to 68 s.", "r²SCAN single point with band energies, 2 runs (8 atoms, 245 k-points, spin-polarised): 12 s (bands at 15 k-points) and 25 s (bands at 247 k-points) on 16 vCPUs (AMD EPYC).", "Together these used 55 vCPU-minutes."]}}